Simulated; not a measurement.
{"subject": "Diffusion of one O adatom on monolayer WS₂", "series": ["Adatoms on monolayer WS₂, in which the adatom changes", "O adatoms on free-standing monolayers, in which the monolayer changes"], "substrate": "The cell has W₁₆S₃₂ and one adatom, in 12.68 × 12.68 Å at 60°, and is 18.6 Å high. The sheet is free-standing, with no atom held, and its unstrained r²SCAN+rVV10 lattice constant is 3.170 Å. The clean slab was relaxed in each semilocal method, also from one random shake, which found nothing lower by over 0.02 eV.", "method": {"r²SCAN+rVV10": "Plane-wave PAW in the DFT code, with a cutoff of 570 eV (the middle of a smooth one), 2 × 2 k-points centred on Γ, Gaussian smearing of 0.01 eV extrapolated to zero, and a dipole correction. Spin is collinear, with a free moment. Each site and saddle is converged to 0.03 eV/Å on DFT's own forces, and each saddle's DFT curvature along its path is negative or nearly zero, unless a doubt says otherwise. Forces had an SCF tolerance of 1e-6 eV an atom, which is looser than the default. Each energy had the default, and the program's search for lower electronic states.", "rev-vdW-DF2": "Converged in the same way at its own lattice constant (+0.1%), with a cutoff of 510 eV. r²SCAN+rVV10's points didn't give its barriers, so it had a search of its own, from those paths.", "PBEsol": "Converged in the same way at its own lattice constant (-0.8%), with a cutoff of 510 eV. r²SCAN+rVV10's points didn't give its barriers, so it had a search of its own, from those paths.", "HSE06+D3(BJ)": "Single points on r²SCAN+rVV10's structures, at 510 eV, with the search for lower electronic states. D3 has its published weights, under which its coefficients can jump along a path, so the barriers are HSE06's without it. Only each route's highest saddle was repeated.", "search": "The learned potential PET-MAD-S v1.6.0, corrected to this case's 38 r²SCAN+rVV10 points, proposed the structures. From 6 unlike places it found 4 sites and traced 8 paths between sites. Exchange with the surface's atoms isn't covered. Every energy here is DFT's, but which sites a saddle joins, and the stability of each point in other directions, rest on that corrected potential.", "left_out": "The energies have no zero-point or thermal part, and no spin–orbit coupling. The cell is neutral, and the surface has no defects but those named."}, "known_errors": ["Against 87 measured barriers on flat faces, mostly of metals, r²SCAN+rVV10's median error is 26% (0.08 eV), more often too high than too low, which misses our mark of 20%. Between cases that share an adatom or a substrate and differ by over 0.1 eV, it has the right order in 169 of 186 pairs, with a mean error of 47% of the mean difference. The measurements have errors too, and those of different laboratories sometimes differ severalfold. Only 9 of them aren't on metals (Ge(001), Si(001), TiO2(110), graphene), and there the median error is 31% (0.09 eV), or 26% in PBEsol.", "Against 26 measured adsorption energies of metal atoms, nearly all on metals, r²SCAN+rVV10's median error is 26% (0.53 eV; always guessing the measured median gives 15%), and it binds too strongly in 21. That misses our mark of 10%.", "A harder search from other starts, begun on another potential, was made for 10 random cases of this sort. It changed 1 of 8 barriers by over 0.03 eV (+0.03 eV), and 1 more had a value in only one of the searches. Rearranged structures are only met by chance, and it met one over 0.1 eV below the usual search's lowest in none of those cases. In one its lowest site was 0.4 eV (15%) higher.", "In 5 random cases on sheets, a wider cell changed barriers by a mean of 0.01 eV (2% of their mean size) and at most 0.02 eV, and adsorption energies by a mean of 0.03 eV (1% of their mean size) and at most 0.08 eV. In 1 case the larger cell gave no barrier."], "meanings": "An adsorption energy is from the clean slab and the free atom, and is negative where the atom binds. A barrier for hopping is the highest saddle on the lowest route that was found from the adatom's lowest site to a copy of it, less that site's energy. A structure counts as rearranged, and not as a site, if an atom of the slab has left its place, or if the adatom lies over 2 Å below where it would touch the slab from above (by covalent radii).", "energies_eV": {"adsorption energy": {"r²SCAN+rVV10": -3.251, "rev-vdW-DF2": -3.503, "PBEsol": -3.878, "HSE06+D3(BJ)": -3.058}}, "not_found": ["r²SCAN+rVV10 has no barrier for hopping in the easiest direction, as it didn't converge on a saddle at the top of the path.", "rev-vdW-DF2 has no barrier for hopping in the easiest direction, as it didn't converge on a saddle at the top of the path.", "PBEsol has no barrier for hopping in the easiest direction, as it didn't converge on a saddle at the top of the path."], "agreement_between_methods": ["The adsorption energy spans 0.820 eV among these 4 methods, or 24% of their mean size.", "They agree on the sign of each energy that more than one of them gives."], "sites_and_saddles_in_r²SCAN+rVV10": {"lowest site": {"place": "the site above S", "nearest_neighbours_A": "1 S at 1.47", "height_over_the_clean_slab's_outermost_atom_A": 1.36, "most_displaced_atom_of_the_slab": "S, by 0.11 Å", "adatom's_Bader_charge_e": -1.23, "adatom's_Hirshfeld_moment_muB": 0.0, "highest_filled_and_lowest_empty_level_at_the_sampled_k_points_from_the_vacuum_eV": {"r²SCAN+rVV10": [-6.3, -4.05], "HSE06+D3(BJ)": [-6.55, -3.85]}, "atoms_around_the_adatom_A": "O 0.00 0.00 0.00; S 0.00 0.00 -1.47; S -1.58 2.74 -1.36; S -3.17 0.00 -1.36; S 1.58 2.74 -1.36; S -1.58 -2.74 -1.36; S 1.58 -2.74 -1.36; S 3.17 0.00 -1.36; W 0.00 1.87 -2.94; W -1.62 -0.93 -2.94; W 1.62 -0.93 -2.94"}}, "in_the_other_searches": {"rev-vdW-DF2": {"lowest site": {"place": "the site above S", "nearest_neighbours_A": "1 S at 1.49", "size_of_the_adatom's_moment_muB": 0.0}}, "PBEsol": {"lowest site": {"place": "the site above S", "nearest_neighbours_A": "1 S at 1.48", "size_of_the_adatom's_moment_muB": 0.0}}}, "clean_surface": {"band_edges_on_a_Γ_centred_3x3_mesh_from_the_vacuum_eV": {"r²SCAN+rVV10": [-5.95, -3.98], "HSE06+D3(BJ)": [-6.12, -3.79]}, "the_same_at_the_k_points_of_the_adatom's_runs,_which_can_miss_the_edges": {"r²SCAN+rVV10": [-5.97, -3.7], "HSE06+D3(BJ)": [-6.19, -3.47]}}, "free_atom": {"moment_muB": {"r²SCAN+rVV10": 2.0, "rev-vdW-DF2": 2.0, "PBEsol": 2.0, "HSE06+D3(BJ)": 2.0}}, "run_times": ["r²SCAN+rVV10 scan of a sheet's lattice constant in the DFT code (3 atoms): 13 s on 8 vCPUs (AMD EPYC).", "r²SCAN+rVV10 relaxation of a clean slab (48 atoms): 66 s on 16 vCPUs (AMD EPYC).", "search for sites and paths on the learned potential PET-MAD-S v1.6.0 (49 atoms): 275 s on 8 vCPUs (AMD EPYC).", "r²SCAN+rVV10 single points that steer the search in the DFT code, 4 runs (49 atoms): 82 to 220 s each on 16 vCPUs (AMD EPYC, AMD EPYC 9755, Intel Xeon 6975P-C).", "search for sites and paths on the learned potential PET-MAD-S v1.6.0, corrected to the DFT points so far, 12 runs (49 atoms): 129 to 724 s each on 8 vCPUs (AMD EPYC, Intel Xeon).", "r²SCAN+rVV10 points that settle a minimum, and its search for lower states, in the DFT code (49 atoms): 177 s on 16 vCPUs (AMD EPYC).", "r²SCAN+rVV10 points that settle a saddle, and its search for lower states, in the DFT code, 4 runs (49 atoms): 514 to 1,096 s each on 16 vCPUs (AMD EPYC, Intel Xeon).", "r²SCAN+rVV10 single point of a clean slab, with the search for lower states, in the DFT code (48 atoms): 132 s on 16 vCPUs (Intel Xeon).", "r²SCAN+rVV10 states of a free atom in the DFT code (1 atoms): 51 s on 8 vCPUs (AMD EPYC).", "r²SCAN+rVV10 single point of a clean slab, for its band edges, in the DFT code (48 atoms): 16 s on 32 vCPUs (Intel Xeon).", "rev-vdW-DF2 scan of a sheet's lattice constant in the DFT code (3 atoms): 23 s on 8 vCPUs (AMD EPYC).", "rev-vdW-DF2 relaxation of a clean slab, 2 runs (48 atoms): 11 to 73 s each on 16 vCPUs (AMD EPYC, Intel Xeon 6975P-C).", "rev-vdW-DF2 single point of a clean slab, with the search for lower states, in the DFT code (48 atoms): 93 s on 16 vCPUs (AMD EPYC 9755).", "rev-vdW-DF2 states of a free atom in the DFT code (1 atoms): 38 s on 8 vCPUs (AMD EPYC).", "rev-vdW-DF2 points that settle a minimum, and its search for lower states, in the DFT code (49 atoms): 98 s on 16 vCPUs (AMD EPYC).", "rev-vdW-DF2 single points that steer the search in the DFT code, 4 runs (49 atoms): 79 to 140 s each on 16 vCPUs (AMD EPYC 9755).", "rev-vdW-DF2 points that settle a saddle, and its search for lower states, in the DFT code, 2 runs (49 atoms): 196 to 428 s each on 16 vCPUs (AMD EPYC).", "PBEsol scan of a sheet's lattice constant in the DFT code (3 atoms): 12 s on 8 vCPUs (AMD EPYC).", "PBEsol relaxation of a clean slab, 2 runs (48 atoms): 9 to 92 s each on 16 vCPUs (AMD EPYC, Intel Xeon).", "PBEsol single point of a clean slab, with the search for lower states, in the DFT code (48 atoms): 61 s on 16 vCPUs (AMD EPYC 9755).", "PBEsol states of a free atom in the DFT code (1 atoms): 16 s on 8 vCPUs (AMD EPYC).", "PBEsol points that settle a minimum, and its search for lower states, in the DFT code (49 atoms): 72 s on 16 vCPUs (AMD EPYC).", "PBEsol single points that steer the search in the DFT code, 4 runs (49 atoms): 54 to 154 s each on 16 vCPUs (AMD EPYC, AMD EPYC 9755, Intel Xeon).", "PBEsol points that settle a saddle, and its search for lower states, in the DFT code, 2 runs (49 atoms): 188 to 609 s each on 16 vCPUs (AMD EPYC, Intel Xeon).", "HSE06+D3(BJ) single point of a clean slab, with the search for lower states, in the DFT code (48 atoms): 31 s on one H100.", "HSE06+D3(BJ) states of a free atom in the DFT code (1 atoms): 41 s on 8 vCPUs (AMD EPYC).", "HSE06+D3(BJ) single point of a clean slab, for its band edges, in the DFT code (48 atoms): 32 s on 32 vCPUs (Intel Xeon).", "HSE06+D3(BJ) single points, with the search for lower states, in the DFT code (49 atoms): 34 s on one H100."]}